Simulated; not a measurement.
{"step": "Al(CH3)ClI* → AlClI* + CH3*", "face": "D0₂₃-ZrAl₃(110)", "about": "Part of a network of reactions for the thermal atomic layer deposition of ZrAl3 on itself. The slab was cut from the crystal at rev-vdW-DF2's lattice (a = 4.007, c = 17.296 Å), and is 8.6 Å thick, with its lowest 57% of atoms held and Al outermost. In rev-vdW-DF2 it had the lowest surface energy of 26 endings of 5 low-index faces that aren't polar, each in its smallest cell, at chemical potentials midway between those of the film's equilibria with its two neighbouring solids. In rev-vdW-DF2's tests of this slab with Cl, CO and an adatom, a finer k-mesh than the energies' moved an energy of adsorption by up to 0.03 eV (1.9%), a wider cell (where the site was the same) by 0.01 eV (0.7%), and more held layers by 0.05 eV (3.6%), where the percentages are of those energies' mean size. The film is taken to be this form of the crystal, though it may grow in another, or be amorphous.", "method": "Plane-wave PAW DFT in our DFT code. rev-vdW-DF2 made the structures and vibrations, from starts that learned potentials proposed, and r²SCAN+rVV10, optB88-vdW and RPBE are single points on those structures. optB88-vdW is close kin to rev-vdW-DF2, so their agreement shows little, and RPBE has no dispersion, so it binds large fragments too weakly. A star marks what is adsorbed. Each fragment is alone in its cell on a clean face, where a film that grows is crowded and rough. Energies are electronic, with no zero-point energy unless they say so. The slab is Al66Zr18, with its lowest 48 atoms held, in a cell of 1.47 nm² by 25 Å, with a dipole correction. Its k-mesh is 2×2 shifted for structures and 3×3 shifted for energies, which are extrapolated from a Gaussian smearing of 0.2 eV. Each energy had a search for lower electronic states. rev-vdW-DF2's also tested for a magnet, and the other methods have spin only where it found one. Wavenumbers are with the slab held still, so by the reduced mass the stretch of a bond to one of its atoms is too low, by up to about half where that atom is much the lighter. Reactants and products are each at their lowest found, and apart, from runs that aren't among those timed here. Free molecules and solids were relaxed in rev-vdW-DF2 too, in cells and meshes of their own, and each method has one cutoff for them and the slab. Atoms count as bonded within 1.22 times the sum of their covalent radii plus 0.1 Å, and hollows of different stacking aren't told apart.", "search": "The learned potential PET-MAD began 18 scans and 40 guesses with the bonds half made, and refined the lowest, which it also tried at 24 other places. Another learned potential climbed from 32 copies of the lowest tops. DFT tried 3 of the lowest paths, and a lower one may exist. Moves between sites and conformers are taken to be faster than the step. One calculator jumped between all these structures, which is the likely cause of any warning on its trajectory's energy.", "known_errors": ["Against 15 barriers of small molecules on Ru, Rh, Ir and NiAl, derived from measurements (three are those of functionals that match molecular beams, one of them RPBE), the mean absolute error was 0.41 eV (46% of the mean size) in rev-vdW-DF2, 0.50 (55%) in r²SCAN+rVV10, 0.35 (39%) in optB88-vdW and 0.16 (18%) in RPBE. On average rev-vdW-DF2 put the 7 from the gas 0.56 eV (77%) too low, the 5 splittings on the surface 0.29 eV (31%) too low and the 3 recombinations 0.28 eV (22%) too high. In rev-vdW-DF2, 29 differences between them of over 0.2 eV (0.87 on average) were 58% off, and 86% had the right sign. So rev-vdW-DF2 missed our pass mark (0.2 eV and 25%, with differences under 50% off and 85% right in sign). RPBE met it. Trends between faces are barely tested. No measured case had a halogen, a precursor or a large ligand, or was on Mo or a silicide.", "In all 26 whole reactions that were checked against tabulated enthalpies (of metal halides, carbonyls and RuO₄), all four methods put the way from the gaseous precursor to the film too far uphill, by a mean 1.6 to 1.9 eV a molecule (47% to 57% of the mean size). Their spread doesn't show this error, and how it's shared among the steps is unknown.", "A random 162 steps were searched again on PET-MAD alone, about three times as hard and from another seed. In rev-vdW-DF2 its top was over 0.1 eV lower (about 14% of a typical barrier) in 24, and that much higher in 11. Only 10 of the lower ones were converged saddles that lead to the products, and those were at most 0.5 eV lower.", "As a test of the program alone, VASP made r²SCAN+rVV10 single points on the same structures for 1099 steps of smaller fragments without spin. Its barriers differed from our DFT code's by a mean 0.004 eV (0.6% of their mean size), and by at most 0.03."], "outcome": "The top is a saddle that was converged on DFT's forces, with a negative curvature along its mode. DFT relaxations from its two sides gave the structures before and after it. Those could stop at 0.05 eV/Å, so either may be a shelf and no true minimum.", "top_above_the_reactants_eV": {"rev-vdW-DF2": 0.24, "r²SCAN+rVV10": 0.23, "optB88-vdW": 0.27, "RPBE": 0.28, "range": "0.05 eV, 20% of their mean size (0.04 eV without RPBE)"}, "top_above_the_free_molecule_eV": {"rev-vdW-DF2": -1.78, "r²SCAN+rVV10": -1.89, "optB88-vdW": -1.73, "RPBE": -0.85, "range": "1.04 eV, 67% of their mean size (0.16 eV without RPBE)", "signs": "agree"}, "reaction_energy_eV": {"rev-vdW-DF2": 0.2, "r²SCAN+rVV10": 0.26, "optB88-vdW": 0.22, "RPBE": 0.1, "range": "0.16 eV, 82% of their mean size (0.06 eV without RPBE)", "signs": "agree"}, "rates": {"about": "By transition-state theory, at kT/h over the highest in free energy of the top and the two sides, with no tunnelling, diffusion or count of equivalent paths. Where two fragments meet, a constant is per site, and is to be multiplied by both coverages. The adsorbate's atoms vibrate harmonically on a rigid slab, with imaginary modes and those under 50 cm⁻¹ raised to that, which understates the entropy of what is loosely bound.", "°C": [200, 300, 400], "forward": {"rev-vdW-DF2_zero_point_change_to_the_top_eV": -0.01, "rev-vdW-DF2_prefactor_over_the_top_at_300_°C_per_s": "1.4e+12", "log10_rate_constant_per_s": {"rev-vdW-DF2": [9.7, 10.2, 10.5], "r²SCAN+rVV10": [9.8, 10.2, 10.5], "optB88-vdW": [9.4, 9.9, 10.2], "RPBE": [9.3, 9.8, 10.1], "range": [0.5, 0.4, 0.4], "range_without_RPBE": [0.4, 0.3, 0.3]}}, "backward": {"rev-vdW-DF2_zero_point_change_to_the_top_eV": 0.0, "rev-vdW-DF2_prefactor_over_the_top_at_300_°C_per_s": "5.7e+11", "log10_rate_constant_per_s": {"rev-vdW-DF2": [11.4, 11.5, 11.5], "r²SCAN+rVV10": [12.1, 12.0, 12.0], "optB88-vdW": [11.2, 11.3, 11.4], "RPBE": [9.9, 10.2, 10.4], "range": [2.2, 1.8, 1.6], "range_without_RPBE": [0.9, 0.7, 0.6]}}, "from_the_gas": {"about": "Of an ideal gas that is trapped at every collision, and then either leaves or takes this step, on 15 sites a nm².", "collisions_per_site_and_s_at_10_Pa": [5600.0, 5100.0, 4700.0], "log10_chance_per_collision": {"rev-vdW-DF2": [0.0, 0.0, 0.0], "r²SCAN+rVV10": [0.0, 0.0, 0.0], "optB88-vdW": [0.0, 0.0, 0.0], "RPBE": [0.0, 0.0, -0.1], "range": [0.0, 0.0, 0.1], "range_without_RPBE": [0.0, 0.0, 0.0]}}}, "in_rev-vdW-DF2": {"apart": {"Al(CH3)ClI*": "Al to 4 Al and 1 Zr; Cl to 1 Al; I to 1 Al", "AlClI*": "Al to 4 Al and 1 Zr; Cl to 1 Al; I to 1 Al", "CH3*": "C to 1 Al"}, "along_the_path": {"before": {"eV_against_the_top_on_the_structures_mesh": -0.03, "parting_Al1–C2_Å": 2.16, "bonded": "Al to 3 Al and 1 Zr; C to 1 Al; Cl to 1 Al; I to 1 Al"}, "top": {"eV_against_the_top_on_the_structures_mesh": 0.0, "parting_Al1–C2_Å": 2.58, "bonded": "Al to 4 Al and 1 Zr; C to 1 Al; Cl to 1 Al; I to 1 Al"}, "after": {"eV_against_the_top_on_the_structures_mesh": -0.09, "parting_Al1–C2_Å": 3.36, "bonded": "Al to 4 Al and 1 Zr; C to 1 Al; Cl to 1 Al; I to 1 Al"}}, "at_the_top": {"bonds_to_the_slab_Å": {"Al1–Al(s)": [2.69, 2.92, 2.98, 3.17], "Al1–Zr(s)": [2.75], "C2–Al(s)": [2.08], "Cl6–Al(s)": [2.64], "I7–Al(s)": [3.03]}, "own_bonds_Å": {"C2–H3": 1.1, "C2–H4": 1.1, "C2–H5": 1.11, "Al1–Cl6": 2.24, "Al1–I7": 2.67}, "bader_charge_e": -1.34, "bader_charges_e": {"Al1": 0.97, "C2": -0.79, "H3": 0.0, "H4": -0.0, "H5": 0.02, "Cl6": -0.85, "I7": -0.69}, "work_function_eV": {"clean": 4.21, "with_it": 4.36}, "d_band_centre_of_the_bonded_atoms_when_clean_eV": 1.24, "largest_move_of_a_slab_atom_Å": 0.19, "wavenumbers_cm-1": "104i 24 42 65 76 97 127 159 169 210 279 394 407 554 638 1187 1379 1398 2900 2951 2999", "structure_Å": "Al1 0.00 0.00 1.25; C2 2.40 -0.09 2.20; H3 2.65 0.97 2.34; H4 1.65 -0.36 2.97; H5 3.28 -0.70 2.49; Cl6 -0.41 1.91 2.35; I7 -0.70 -2.07 2.80; Zr(s) -0.11 -0.13 -1.49; Al(s) 2.39 -0.60 0.18; Al(s) 0.38 -2.62 0.01; Al(s) -2.71 0.40 -0.33; Al(s) -0.68 2.50 -0.21"}}, "notes": ["No barrier was sought between the gas and its adsorbed state."], "run_times": ["a search for a fragment's poses with the learned potential PET-MAD (91 atoms): 874 s on 16 vCPUs (Intel Xeon).", "a search for a step's saddles with the learned potential PET-MAD (91 atoms): 743 s on 16 vCPUs (AMD EPYC).", "rev-vdW-DF2 search for a saddle and its ends in our DFT code, with the learned potential PET-MAD choosing the steps (91 atoms): 723 s on 16 vCPUs (AMD EPYC).", "rev-vdW-DF2 relaxation of a slab in our DFT code (84 atoms): 34 s on 16 vCPUs (Intel Xeon).", "rev-vdW-DF2 single point on a slab in our DFT code, with a search for lower electronic states, 3 runs (84 to 91 atoms): 63 to 851 s each on 16 vCPUs (AMD EPYC, Intel Xeon).", "r²SCAN+rVV10 single point on a slab in our DFT code, with a search for lower electronic states, 2 runs (84 to 91 atoms): 99 to 118 s each on 16 vCPUs (AMD EPYC).", "optB88-vdW single point on a slab in our DFT code, with a search for lower electronic states, 2 runs (84 to 91 atoms): 46 to 56 s each on 16 vCPUs (AMD EPYC).", "RPBE single point on a slab in our DFT code, with a search for lower electronic states, 2 runs (84 to 91 atoms): 31 to 38 s each on 16 vCPUs (AMD EPYC).", "searches for saddles and their ends with a learned potential, and not DFT (91 atoms): 18 s on one shared H100.", "rev-vdW-DF2 force constants of an adsorbate by finite differences in our DFT code, 2 runs (91 atoms): 252 to 747 s each on 16 vCPUs (AMD EPYC, Intel Xeon)."]}